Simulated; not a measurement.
{"material": "amorphous Sb₂₅Ge₁₃Se₃₇Te₂₅", "nominal_atomic_percent": {"Ge": 13.0, "Sb": 25.0, "Se": 37.0, "Te": 25.0}, "how_its_cells_were_made": "A learned potential (a NEP) cooled 6 melts of about 100 atoms (starting temperature 1200 K) at 0.7 K/ps, under 0.3 GPa, and another, PET-MAD, annealed them. VASP, in r²SCAN+rVV10 without spin, then relaxed each glass's atoms and volume at 0 K. The melts were cooled under a load, which was chosen to bring six trial glasses near their measured densities. So fast a quench leaves more disorder than a real glass has, and the composition may really crystallise or unmix.", "cell": "Number 5 of 6. One cell's values scatter about the glass's.", "atoms_in_the_cell": {"Ge": 13, "Sb": 24, "Se": 36, "Te": 24}, "structure": {"method": "A learned potential's quench, last relaxed in r²SCAN+rVV10 by our DFT code.", "cubic_cell_side_angstrom": 14.644, "positions_angstrom": {"Ge": [[13.61, 4.21, 2.42], [9.15, 4.81, 5.47], [9.44, 1.42, 6.66], [6.19, 11.46, 7.3], [0.99, 7.78, 6.47], [2.3, 4.88, 1.36], [1.11, 14.1, 10.66], [3.35, 1.88, 8.57], [1.45, 4.63, 5.04], [11.41, 3.43, 14.37], [3.16, 10.65, 5.02], [8.95, 12.54, 13.35], [9.73, 9.64, 1.58]], "Sb": [[2.41, 8.19, 12.0], [0.88, 0.55, 6.62], [5.2, 1.21, 1.82], [2.36, 10.79, 0.74], [9.98, 6.34, 1.91], [13.66, 5.39, 11.9], [5.23, 13.57, 13.66], [8.43, 7.48, 11.45], [6.82, 1.36, 9.14], [5.46, 13.79, 6.07], [8.8, 11.79, 4.26], [9.84, 2.11, 3.0], [14.15, 10.66, 9.9], [9.26, 3.83, 11.45], [5.72, 9.68, 12.16], [1.39, 1.35, 2.76], [5.67, 5.2, 3.92], [12.84, 7.14, 8.49], [6.01, 5.11, 0.14], [13.62, 14.3, 13.79], [13.83, 11.95, 6.42], [9.26, 11.0, 9.61], [13.04, 9.59, 13.83], [2.55, 5.41, 9.31]], "Se": [[8.25, 10.58, 6.48], [3.56, 13.92, 1.01], [4.75, 6.59, 1.94], [10.66, 6.06, 11.37], [8.33, 14.31, 7.85], [0.53, 2.88, 0.86], [13.59, 6.62, 6.01], [7.76, 2.83, 5.64], [12.44, 5.47, 0.45], [12.89, 8.6, 11.45], [7.07, 3.8, 2.21], [1.19, 0.57, 12.91], [2.95, 6.57, 6.04], [6.81, 13.38, 3.9], [11.39, 8.37, 2.76], [4.33, 8.03, 13.76], [7.74, 9.89, 2.86], [0.72, 8.14, 8.85], [14.1, 13.99, 1.85], [12.45, 10.33, 7.9], [6.71, 11.74, 9.66], [0.55, 6.01, 3.06], [8.68, 8.48, 9.04], [9.09, 3.77, 14.11], [3.16, 1.98, 6.22], [8.96, 7.96, 0.08], [11.75, 1.65, 1.28], [4.54, 3.7, 9.41], [3.14, 13.04, 5.01], [13.71, 4.83, 9.34], [7.12, 0.14, 0.45], [3.16, 3.59, 3.36], [11.06, 4.16, 4.17], [0.86, 9.73, 5.06], [7.09, 5.26, 11.05], [9.71, 10.52, 12.12]], "Te": [[0.83, 8.37, 0.17], [13.04, 13.49, 10.38], [6.45, 11.13, 14.46], [7.5, 0.96, 11.85], [4.23, 2.92, 14.35], [0.16, 11.61, 2.43], [12.54, 14.31, 7.74], [10.65, 11.94, 0.87], [1.93, 5.11, 12.15], [0.8, 1.85, 9.2], [1.38, 12.17, 8.13], [14.07, 2.13, 4.67], [4.51, 14.37, 9.44], [11.16, 2.84, 8.09], [10.75, 0.12, 4.81], [4.04, 9.77, 2.8], [4.36, 7.44, 9.89], [12.52, 2.74, 12.15], [9.94, 5.34, 7.89], [8.06, 6.93, 4.4], [4.39, 9.58, 7.04], [10.06, 14.59, 11.53], [3.39, 11.12, 11.64], [0.09, 11.79, 13.14]]}}, "density": {"method": "The volume that VASP's r²SCAN+rVV10 gave after the learned potential's quench.", "known_error": "It was about 4% under the measured density in 32 chalcogenide glasses and films.", "g_per_cm3": 5.17}, "thermal_conductivity": {"method": "Calculated by the harmonic theory of Allen and Feldman, in r²SCAN+rVV10 without spin, by our plane-wave PAW DFT code. That relaxed the cell's atoms again at its volume, to 0.003 eV/Å, and found its force constants by perturbation theory, at 300 eV and Γ. They were interpolated to 4×4×4 wavevectors, with the long-ranged forces of the Born charges. A mode's diffusivity sums its couplings to the others by the heat flux, and we gave that sum's delta function a Gaussian's standard deviation of 0.33 meV, which is four spacings of the lower half of the modes. The modes have Bose–Einstein statistics, and the structure is frozen at every temperature. Anharmonicity, the long free paths of sound waves, any electrons' heat and a film's interfaces are left out.", "known_error": "It usually reads low, and it failed its check on changes. For about 35 chalcogenide glasses and films at room temperature, it gave a median of about 0.75 of the measured value, and 0.6 to 1.15 for eight in ten. Most bulk selenides read about 0.7, as did Ge₂Sb₂Te₅, the best-measured film, while one laboratory's films and two Te-rich glasses mostly read high. It followed the changes among bulk Ge–Ga–Se glasses, but among like tellurides it did worse than assuming none. Other temperatures are unchecked, and many such glasses soften or crystallise below 600 K.", "at_300_k_w_per_m_k": 0.142, "along_x_y_and_z_at_300_k_w_per_m_k": [0.127, 0.155, 0.143], "by_temperature_w_per_m_k": {"100 K": 0.131, "150 K": 0.137, "200 K": 0.14, "250 K": 0.141, "300 K": 0.142, "400 K": 0.142, "500 K": 0.143, "600 K": 0.143}}, "dielectric_response": {"method": "Perturbation theory in r²SCAN+rVV10 by our DFT code, on one shifted k-point, with the ions' part from the harmonic modes at Γ. One soft mode can dominate that part in a cell.", "known_error": "These weren't checked against measurements, and defect levels in a quenched cell's gap can inflate them. In 99 chalcogenide cells the electronic constant was a median 6% above that of a method in VASP, and the static one 9%. In this cell, the program warned that the k-points may be too few for this response.", "electronic_dielectric_constant": 11.8, "static_dielectric_constant": 26.6, "mean_born_charges_e": {"Ge": 2.41, "Sb": 3.05, "Se": -2.05, "Te": -1.29}}, "run_times": ["r²SCAN+rVV10 relaxation, perturbation theory with a field and Allen–Feldman sums in our DFT code (97 atoms): 1,052 s on 16 vCPUs (AMD EPYC)."]}